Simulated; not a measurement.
{"formula": "BaLaAuS3", "space_group": "Cmcm", "property": "Seebeck coefficient against doping and temperature", "of": {"carriers": "electrons"}, "method": {"name": "Boltzmann equation at a constant relaxation time, on r²SCAN's bands with spin–orbit coupling and without rVV10", "program": "The DFT code and BoltzTraP2 26.3.1", "known_error": "In our only tests with gaps over 1 eV in r²SCAN, on three oxides and TiCoSb, whose gaps reach 2.2 eV, it fell short of all 14 measured coefficients, typically by a third. Our checks add no k-points between the lines that a note describes, so a value can occasionally be off by several times what they show, above all where many bands cross near an edge, as in a supercell."}, "notes": ["Each mass is that of one parabolic band with as many electrons and the same conductivity or Seebeck coefficient.", "The values without an axis are for grains of all orientations side by side.", "While one sign of carrier conducts, the coefficient depends on how the relaxation time changes with energy, and not on its length. The second set of values has scattering in proportion to the density of states, which in doped crystals missed measurements by more, nearly always falling short, and sometimes had the wrong sign.", "Doping only moves the Fermi level in the static crystal's bands, which is crude at 10²¹ per cm³. Phonon drag and polarons are left out, and whether the crystal can be so doped or so heated isn't calculated.", "The remaining notes are on the crystal's structure and ground state.", "The gap in r²SCAN+rVV10 is typically 20 to 30% too narrow, by our tests."], "structure": {"cell": {"a": 4.206, "b": 13.653, "c": 10.687}, "sites": [["Ba", "4c", 0, 0.2531, 0.25], ["La", "4a", 0, 0, 0], ["Au", "4c", 0, 0.5342, 0.25], ["S", "4c", 0, 0.9215, 0.25], ["S", "8f", 0, 0.3591, 0.5608]], "relaxed_in": "r²SCAN+rVV10", "starting_structure": "a calculated one, made by putting other elements into a structure from the Materials Project or the Crystallography Open Database and relaxing it with the learned potential PET-OMat"}, "values": {"net_doping_per_cm3": [1e+18, 1e+19, 1e+20, 1e+21], "seebeck_coefficient_microvolt_per_K": {"300 K": [-531, -335, -156, -45], "600 K": [-631, -433, -242, -86], "900 K": [-686, -488, -293, -120]}, "seebeck_coefficient_with_scattering_by_density_of_states_microvolt_per_K": {"300 K": [-481, -285, -110, -21], "600 K": [-566, -369, -179, -45], "900 K": [-619, -421, -228, -70]}, "seebeck_coefficient_by_axis_microvolt_per_K": {"a": {"300 K": [-532, -335, -158, -54], "600 K": [-640, -442, -252, -99], "900 K": [-701, -503, -308, -135]}, "b": {"300 K": [-543, -346, -165, -29], "600 K": [-628, -430, -235, -54], "900 K": [-666, -467, -270, -78]}, "c": {"300 K": [-519, -323, -145, -36], "600 K": [-613, -415, -224, -75], "900 K": [-667, -469, -275, -108]}}, "conductivity_over_relaxation_time_1e18_per_ohm_m_s": {"300 K": [0.026, 0.26, 2.7, 25], "600 K": [0.026, 0.26, 2.7, 24], "900 K": [0.025, 0.25, 2.5, 22]}, "conductivity_over_relaxation_time_by_axis_1e18_per_ohm_m_s": {"a": {"300 K": [0.04, 0.41, 4.2, 45], "600 K": [0.043, 0.43, 4.3, 44], "900 K": [0.043, 0.43, 4.3, 42]}, "b": {"300 K": [0.017, 0.17, 1.9, 16], "600 K": [0.018, 0.18, 1.9, 14], "900 K": [0.017, 0.17, 1.6, 12]}, "c": {"300 K": [0.02, 0.2, 1.9, 14], "600 K": [0.018, 0.18, 1.8, 13], "900 K": [0.016, 0.16, 1.5, 12]}}, "undoped_seebeck_coefficient_microvolt_per_K": {"900 K": -490}, "undoped_seebeck_coefficient_with_scattering_by_density_of_states_microvolt_per_K": {"900 K": -630}, "undoped_seebeck_coefficient_by_axis_microvolt_per_K": {"a": {"900 K": -579}, "b": {"900 K": -450}, "c": {"900 K": -315}}, "undoped_conductivity_over_relaxation_time_1e18_per_ohm_m_s": {"900 K": 1.9e-05}, "undoped_conductivity_over_relaxation_time_by_axis_1e18_per_ohm_m_s": {"a": {"900 K": 3.2e-05}, "b": {"900 K": 1.3e-05}, "c": {"900 K": 1.3e-05}}, "undoped_carriers_of_each_sign_per_cm3": {"900 K": 530000000000000.0}, "fermi_level_above_the_conduction_band_bottom_eV": {"300 K": [-0.09, -0.03, 0.05, 0.24], "600 K": [-0.24, -0.12, 0.01, 0.23], "900 K": [-0.42, -0.24, -0.05, 0.21]}, "conductivity_mass_in_electron_masses": {"300 K": [1.1, 1.1, 1.1, 1.1], "600 K": [1.1, 1.1, 1.1, 1.2], "900 K": [1.1, 1.1, 1.1, 1.3]}, "seebeck_mass_in_electron_masses": {"300 K": [1.3, 1.3, 1.4, 1.5], "600 K": [1.4, 1.5, 1.5, 1.5], "900 K": [1.5, 1.5, 1.5, 1.5]}, "highest_power_factor_over_relaxation_time_1e10_W_per_m_K2_s": {"300 K": 7.4, "600 K": 21, "900 K": 33}, "doping_at_that_power_factor_per_cm3": {"300 K": 3e+20, "600 K": 4e+20, "900 K": 6e+20}, "seebeck_coefficient_at_that_power_factor_microvolt_per_K": {"300 K": -90, "600 K": -136, "900 K": -153}, "with_a_coefficient_of_at_least_100_microvolt_per_K": {"highest_power_factor_over_relaxation_time_1e10_W_per_m_K2_s": {"300 K": 7.4}, "doping_at_that_power_factor_per_cm3": {"300 K": 3e+20}, "seebeck_coefficient_at_that_power_factor_microvolt_per_K": {"300 K": -101}}, "gap_of_these_bands_eV": 2.04}, "ground_state": {"method": "r²SCAN+rVV10", "program": "dft", "energy_above_hull_meV_per_atom": 27, "magnetic_order": "none"}, "notes_on_the_results": {"notes": ["The bands have a gap of 2.04 eV, against a gap of 2.07 eV without spin–orbit coupling. r²SCAN puts empty f bands too low and filled ones too high, so these results would be unreliable if the narrow f bands of La lay near a band edge, which this calculation doesn't tell.", "Within 0.3 eV of their bottom, the conduction bands have minima at the zone-boundary point k = (0, 1, 0) (one valley), at Γ (one valley, 0.07 eV higher), at the zone-boundary point k = (0, 1, 0) (one valley, 0.15 eV higher) and at a point near k = (0, 0.27, 0) (2 valleys, 0.24 eV higher). Here k is in the reciprocal axes of the conventional cell. Valleys with a barrier of under 15 meV between them count as one. Where two bands cross, the interpolation can make the crossing look like a valley.", "The sums count the calculated bands' states within 1.2 eV of the band edges, with BoltzTraP2's limit on the Fermi function's argument (fd._FD_XMAX) set to 60. For the second set, our script finds the mean squared velocity at each energy in bins of 0.005 meV, on up to eight randomly shifted k-meshes.", "BoltzTraP2 interpolated the bands from 277 k-points that symmetry leaves distinct, and misses further points near the edges by about 1 meV. The crystal's lattice planes lie up to 10.7 Å apart, so each k-point near a band edge was put on a line of 12 across the zone, at right angles to those planes. As a check, the sums were repeated with lines of half as many, and with a Fourier series that is smoother from one line to the next, each time with other random shifts. That changes the given tables of Seebeck coefficients and conductivities by 3% or less, with a coefficient's size taken as at least 86 μV/K and at most 500.", "The undoped values hang on the gap, and the coefficient above all on the assumption that electrons and holes have the same relaxation time. At 900 K they hold only for a perfect crystal, since a real one's defects can outnumber so few carriers. At 300 and 600 K so few carriers cross the gap that they aren't given.", "The highest power factor is sought among the dopings of 10¹⁷ to 10²¹ per cm³ that give the coefficient the carriers' own sign, and leave the Fermi level within 0.5 eV of the gap. At 300 K its coefficient is under 100 μV/K in size, so the carriers' own conduction of heat would leave a poor thermoelectric."]}, "run_times": {"this_property": ["r²SCAN single point, 2 runs (12 atoms): 6 s (48 k-points) and 18 s (144 k-points) on 4 vCPUs.", "r²SCAN single point with band energies, 2 runs (12 atoms, 48 k-points): 8 s (bands at 8 k-points) and 19 s (bands at 52 k-points) on 4 vCPUs.", "r²SCAN+SOC single point with band energies, 3 runs (12 atoms, 48 k-points): from 28 s (bands at 15 k-points) to 52 s (bands at 85 k-points) on 16 vCPUs (Intel Xeon), summing to 2.2 min.", "r²SCAN+SOC single point with band energies (12 atoms, 48 k-points, bands at 181 k-points): 92 s on 16 vCPUs (Intel Xeon).", "BoltzTraP2, band interpolation and Boltzmann transport, 3 runs (12 atoms, 14 bands): from 14 s (277 irreducible k-points) to 18 s (164 irreducible k-points) on 4 vCPUs (AMD EPYC), summing to 47 s.", "BoltzTraP2, band interpolation and search for valleys (12 atoms, 14 bands, 102 irreducible k-points): 3 s on 4 vCPUs (AMD EPYC).", "Together these used 66 vCPU-minutes."]}}